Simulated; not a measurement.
{"formula": "Na6Mn3Cl14", "space_group": "P3", "property": "refractive index and optical absorption", "method": {"name": "r²SCAN+U+rVV10 by independent particles, moved to HSE06's gap, without excitons, local fields, phonons or spin–orbit coupling", "program": "dft", "known_error": "We have no test on magnets, and in our tests on 54 other crystals with direct gaps over 1.2 eV, it missed the refractive index measured below the gap by 3% on average."}, "notes": ["In a magnet one shift for all transitions is crude, and those within an ion's own shell, which colour many such crystals, are missing.", "The onsets share the error of HSE06's gap. In our tests on 44 magnetic insulators of 3d metals, HSE06 missed the measured gap, mostly an edge of absorption, by 0.7 eV on average, and was usually too wide.", "Coordinates of k are in the reciprocal axes of the conventional cell.", "The remaining notes are on the crystal's structure and ground state.", "In our tests on five chlorides and bromides, the gap in r²SCAN with a U was up to 1.5 eV too narrow.", "r²SCAN+U+rVV10 can choose the wrong magnetic order, or give one to a crystal that really has none."], "caution": "Some of these results are doubtful; see the notes after them.", "structure": {"cell": {"a": 10.141, "c": 6.403}, "sites": [["Na", "3d", 0.059, 0.4642, 0], ["Na", "3d", 0.2467, 0.21, 0.4954], ["Mn", "1a", 0, 0, 0.0757], ["Mn", "1b", "1/3", "2/3", 0.5878], ["Mn", "1c", "2/3", "1/3", 0.5121], ["Cl", "1a", 0, 0, 0.7109], ["Cl", "1b", "1/3", "2/3", 0.2223], ["Cl", "3d", 0.0376, 0.2275, 0.2351], ["Cl", "3d", 0.1601, 0.7269, 0.756], ["Cl", "3d", 0.4616, 0.1818, 0.7209], ["Cl", "3d", 0.5134, 0.3843, 0.3017]], "relaxed_in": "r²SCAN+U+rVV10 (U = 1.7 eV on Mn)", "starting_structure": "a calculated one from the Alexandria database"}, "values": {"refractive_index_at_long_wavelengths": 1.75, "electronic_permittivity": 3.07, "refractive_index_at_589_nm": 1.8, "refractive_index_at_589_nm_by_polarisation": {"across c": 1.82, "along c": 1.77}, "birefringence_at_long_wavelengths": 0.011, "birefringence_at_589_nm": 0.042, "abbe_number": null, "onset_of_direct_absorption_at_1_per_μm_eV": 1.85, "onset_above_band_gap_eV": 0.04, "onset_of_direct_absorption_at_10_per_μm_eV": 2.86, "direct_absorption_at_589_nm_per_μm": 0.92, "efficiency_of_an_ideal_solar_cell_0.5_μm_thick_by_direct_absorption_percent": 19.8}, "ground_state": {"method": "r²SCAN+U+rVV10", "program": "dft", "energy_above_hull_meV_per_atom": 43, "magnetic_order": "ferromagnetic", "kind_of_order_is_decided_in_this_method": false}, "notes_on_the_results": {"notes": ["Every transition is moved up by 0.89 eV, which makes the least direct gap 1.84 eV, as in HSE06. The band gap in HSE06 is 1.80 eV, and without phonons nothing is absorbed between the two.", "The transition across r²SCAN+U+rVV10's least direct gap, at a point near k = (0.67, −0.33, 0.04), is forbidden or nearly so: its Kane energy 2|p|²/m is under 0.01 eV. The first transition at that point whose mean Kane energy is 1 eV or more lies 2.89 eV higher.", "Up to 9 eV, the mean ε₂, smoothed by 0.1 eV, has peaks of 0.31 at 2.0 eV, 1.0 at 2.9 eV, 4.4 at 4.8 eV and 2.3 at 7.0 eV.", "Light of 589 nm lies above the direct gap, so the index there is the real part of a complex one, which we haven't tested and which can change fast with the wavelength. The mean index rises by 0.1582 from 656 to 486 nm, for an Abbe number of 5.1, which doesn't count, since the crystal absorbs at or near those wavelengths.", "Sunlight (AM1.5G) offers 19.6 mA/cm² above the band gap of 1.80 eV, of which a film 500 nm thick on a mirror, with no reflection at its front, absorbs 14.3. With only the radiative loss of a perfect absorber with that gap, a film's efficiency would be 19.8%.", "The remaining notes are on the crystal's structure and ground state.", "The magnetic order is undecided, since the lowest states are too close to rank with confidence.", "The gap depends on the order: in r²SCAN+U+rVV10 and on the same k-points, another state, with a net moment of 3.0 μB per formula unit, has a gap that is 0.06 eV wider."]}, "run_times": {"this_property": ["HSE06 single point with band energies (23 atoms, 16 k-points, bands at 2 k-points, spin-polarised): 3.4 min on 16 vCPUs (Intel Xeon).", "r²SCAN+U+rVV10 single point with independent-particle optics (23 atoms, 72 k-points, 224 bands, k·p interpolation between the k-points, spin-polarised): 2.5 min on 16 vCPUs (Intel Xeon).", "r²SCAN+U+rVV10 single point with independent-particle optics (23 atoms, 72 k-points, 1 k-point for the optics, 50 empty bands, spin-polarised): 2.4 min on 16 vCPUs (Intel Xeon).", "Together these used 2.2 vCPU-hours."]}}